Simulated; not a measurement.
{"series": "Knocking Al, kicked with one shared ligand, off a rearranged form of amorphous Al₂O₃ with F, along the normal, after a modification (O replaced by 2 F)", "what_changes": "the coverage, and with it the site", "about": "These values are gathered from the members' own records, and the series may have further members that aren't given here. A pair of members is compared in the methods that have both. The methods disagree on it if two put it in opposite orders, each by more than any stated margin, and it's otherwise too close to tell if one is within that margin. Signs are counted likewise. A percentage is null where the mean size is within the margin. Agreement between methods doesn't show that they're right.", "quantities": [{"quantity": "the least kick that takes it off, in eV", "methods_and_checks": ["Molecular dynamics in r²SCAN in VASP, on few k-points, with each threshold found to within 3%. Where surfaces are compared, each has one site, chosen for its few bonds to the host, and beside a foreign atom if any is. It needn't be the easiest site. A group's atoms all get the same velocity, and the threshold for a recoil of just one of them could be quite different. A sample was searched again in other functionals. Three thresholds in r²SCAN were checked against electron-beam damage. A threshold's largest part is the energy to free an atom, which was checked by 24 elements' cohesive energies, without zero-point or spin–orbit terms. In r²SCAN those are a mean of 0.36 eV (6%) off, and the differences between elements 0.51 eV (25%), of which 94% have the right sign. The three thresholds meet the marks that were set beforehand, and those differences miss theirs, of 20%. Neither check has a surface of this sort, so it's unchecked."], "members": [{"member": "none: AlF from atom 78, with 4 bonds to Al and O", "note": "AlFO leaves. After a weaker kick it comes back while moving fast sideways, and might then bounce off.", "r²SCAN": 19.9}, {"member": "1 in the cell, or 0.9 per nm²: AlF from atom 70, with 5 bonds to Al, F and O", "note": "It probably has to squeeze past another atom. After a weaker kick it comes back while moving fast sideways, and might then bounce off. Its own record lists doubts.", "r²SCAN": 27.1}, {"member": "6 in the cell, or 5.4 per nm²: AlF from atom 78, with 5 bonds to Al, F and O", "note": "AlF₃ leaves. After a weaker kick it comes back while moving fast sideways, and might then bounce off. Its own record lists doubts.", "r²SCAN": 13.1}]}, {"quantity": "the frozen removal energy, in eV", "methods_and_checks": ["In VASP, on few k-points. The energy to take the kicked atoms far away with every atom frozen, theirs and the slab's, as single points on the r²SCAN structure. The slab and the free atoms are each neutral, and each the lowest that a few starting spins led to. The other methods start from r²SCAN's electronic states, and only rVV10 has long-range dispersion. Nothing relaxes, so it's more than a desorption energy. It can't be measured."], "members": [{"member": "none: AlF from atom 78, with 4 bonds to Al and O", "r²SCAN": 13.23, "r²SCAN+rVV10": 13.47, "PBEsol": 12.79, "RPBE": 11.25, "HSE06": 12.93}, {"member": "1 in the cell, or 0.9 per nm²: AlF from atom 70, with 5 bonds to Al, F and O", "note": "Its own record lists doubts.", "r²SCAN": 14.2, "r²SCAN+rVV10": 14.44, "PBEsol": 13.44, "RPBE": 11.84, "HSE06": 14.02}, {"member": "6 in the cell, or 5.4 per nm²: AlF from atom 78, with 5 bonds to Al, F and O", "note": "Its own record lists doubts.", "r²SCAN": 13.8, "r²SCAN+rVV10": 14.0, "PBEsol": 13.1, "RPBE": 11.53, "HSE06": 13.69}], "agreement": {"margin": 0.1, "all methods": {"on_each_member's_sign": {"agree": 3, "disagree": 0}, "on_each_pair's_order": {"agree": 3, "disagree": 0}}, "r²SCAN+rVV10 against r²SCAN": {"on_each_member's_sign": {"agree": 3, "disagree": 0}, "on_each_pair's_order": {"agree": 3, "disagree": 0}, "mean_difference": 0.227, "mean_absolute_difference_as_percent_of_the_mean_size": 1.6, "mean_absolute_difference_in_changes_between_members_as_percent_of_their_mean_size": 4.1}, "PBEsol against r²SCAN": {"on_each_member's_sign": {"agree": 3, "disagree": 0}, "on_each_pair's_order": {"agree": 3, "disagree": 0}, "mean_difference": -0.633, "mean_absolute_difference_as_percent_of_the_mean_size": 4.6, "mean_absolute_difference_in_changes_between_members_as_percent_of_their_mean_size": 33.0}, "RPBE against r²SCAN": {"on_each_member's_sign": {"agree": 3, "disagree": 0}, "on_each_pair's_order": {"agree": 3, "disagree": 0}, "mean_difference": -2.2, "mean_absolute_difference_as_percent_of_the_mean_size": 16.0, "mean_absolute_difference_in_changes_between_members_as_percent_of_their_mean_size": 39.2}, "HSE06 against r²SCAN": {"on_each_member's_sign": {"agree": 3, "disagree": 0}, "on_each_pair's_order": {"agree": 3, "disagree": 0}, "mean_difference": -0.197, "mean_absolute_difference_as_percent_of_the_mean_size": 1.4, "mean_absolute_difference_in_changes_between_members_as_percent_of_their_mean_size": 19.6}}}]}